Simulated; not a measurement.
{"material": "amorphous SiO₂/largely crystalline HfO₂ with an oxide layer of 75% Mg and 25% Ca", "family": "dipole layers between amorphous silica and largely crystalline hafnia", "design": {"dopant": "Mg", "codopant": "Ca", "share": 25}, "added_cations_1e14_per_cm2": {"Ca": 1.81, "Mg": 5.44}, "method": "Learned potentials made this structure. NEP89 quenched the two films, and PET-MAD relaxed them, and then, with every mass set to 25 u, melted the middle of the stack at 5000 K, held it at 3200 K for 4.5 ps, cooled it to 1400 K in 9 ps and then to 100 K, and relaxed it. r²SCAN at 500 eV (PAW, Γ point, dipole correction) then relaxed it for up to 12 steps, towards 0.12 eV/Å. Atoms tagged 0 stayed where the potentials put them, and those tagged 2 moved as one body. The undoped stacks' and crystalline oxides' values were calculated beforehand in the DFT code, with the same PAW files. A threshold shift is the vacuum step of a blank, which is the same stack with a layer of HfO₂, less this stack's.", "check_against_measurements": "This method missed its check: for six elements, differences between mean shifts were 0.32 V off, where 0.25 was allowed and predicting no change gives 0.44. That supports a large change's direction, and not its size. The other quantities are unchecked. No measured shift was compared for Ca.", "limits": "There is no silicon channel, gate metal or fixed charge, and the layer was put at the interface by hand. The potentials have no explicit long-range electrostatics. PET-MAD's energies favour large dipoles more than r²SCAN's do, so it probably exaggerates differences between layers. The slab's free faces can set its gap. The melt's height is fixed by an assumed volume for each oxide, which the added thickness mostly repeats.", "note": "This is one small glass. Its step scatters from glass to glass by 0.6 to 1.2 V, depending on the layer, so only the mean of many is a prediction. A state's shares are as the DFT code divides it among the atoms, and another division would give other shares.", "zero_of_the_shifts": "The blank only adds HfO₂ to HfO₂, which should shift nothing, yet its vacuum step lies 0.26 ± 0.05 V from that of the stack with no layer, for an unknown cause. So the zero of these shifts is unsure by about that much, and those from the blank were mostly more negative than the measured ones.", "threshold_shift_of_all_cells_V": {"mean": -0.391, "standard_error": 0.074, "cells": 128, "mean_from_the_stack_with_no_layer": -0.126}, "r2SCAN": {"vacuum_step_hafnia_less_silica_eV": -1.791, "slab_gap_eV": 3.913, "highest_filled_state_shares": {"O": 0.94, "Si": 0.03, "Hf": 0.02, "Mg": 0.01, "Ca": 0.0}, "lowest_empty_state_shares": {"O": 0.39, "Si": 0.0, "Hf": 0.6, "Mg": 0.0, "Ca": 0.0}, "threshold_shift_V": 0.784, "largest_force_left_eV_per_angstrom": 0.116, "dopants": {"Ca": {"effective_coordination_number": 5.82, "oxygen_bond_angstrom": 2.416, "share_of_its_oxygens_on_Si": 0.77, "share_of_its_oxygens_on_Hf": 0.23}, "Mg": {"effective_coordination_number": 4.39, "oxygen_bond_angstrom": 2.025, "share_of_its_oxygens_on_Si": 0.43, "share_of_its_oxygens_on_Hf": 0.61}}, "Si_O_Si_bridges": 42, "oxygens_on_one_Si": 12, "O_O_bonds": 0}, "structure_from_the_learned_potentials": {"cell_angstrom": [10.5, 10.5, 28.0], "elements": "O Si O Si O O O O O O Si O Si O O O O Si O Si O O O Si O O Si O O O O Si Si Si O O Si O Si O O O O O O O Si Si Si O Si O Si Si O Si O O O O Si O Si Si O O O O O O Si O O Hf O O Hf Hf Hf Hf O Hf O O Hf O Hf Hf Hf Hf O Hf O O O Hf O O Hf Hf O O O O O O O O O O O Hf Hf O O O O O Hf O Hf Hf O Hf Hf O O O Hf O O O O O O O Hf O O O O O O O Mg Mg O Mg Ca O O O O Mg Ca O O Mg O Mg", "tags": "0111001110100100101001000110011000001110001100011101000001111011111110112112122221121222211112211221122221221212112122212112111222211211111212111111111111111111", "positions_angstrom": [[3.092, 1.121, 7.587], [2.006, 9.832, 11.099], [5.428, 5.815, 9.707], [6.246, 3.143, 11.713], [2.183, 6.984, 5.796], [3.866, 6.94, 7.837], [1.688, 2.285, 9.491], [10.093, 6.534, 10.752], [2.964, 0.527, 11.636], [9.058, 6.115, 8.505], [4.54, 0.818, 11.87], [5.565, 9.463, 7.429], [1.804, 0.98, 8.553], [2.771, 8.415, 11.066], [3.583, 2.873, 5.773], [0.832, 9.074, 6.435], [9.673, 2.609, 10.289], [8.568, 6.41, 6.995], [4.836, 2.373, 11.466], [7.041, 9.083, 7.991], [3.903, 4.361, 8.07], [1.698, 10.187, 9.542], [1.005, 6.893, 8.108], [4.42, 4.039, 6.556], [9.868, 6.897, 6.106], [7.75, 9.949, 12.048], [9.489, 1.489, 15.261], [9.535, 0.22, 5.427], [8.294, 2.97, 8.056], [0.333, 4.88, 14.763], [7.111, 2.275, 12.741], [8.001, 0.454, 5.959], [0.483, 0.132, 6.161], [3.167, 1.306, 5.982], [6.786, 10.088, 5.221], [8.024, 4.979, 6.372], [3.109, 6.902, 11.513], [7.42, 6.598, 11.429], [5.9, 6.007, 11.268], [7.524, 7.674, 7.237], [7.779, 2.079, 5.781], [0.487, 0.898, 7.608], [7.147, 8.969, 9.581], [5.836, 4.645, 12.16], [7.997, 10.326, 7.488], [5.934, 3.531, 6.763], [3.774, 6.914, 6.192], [8.201, 2.5, 9.587], [0.708, 3.311, 10.283], [5.432, 10.449, 10.81], [7.532, 3.424, 6.704], [4.702, 6.909, 11.941], [3.947, 5.738, 8.943], [5.308, 9.598, 5.832], [4.627, 8.132, 5.481], [0.841, 7.464, 6.584], [4.285, 0.281, 5.415], [7.797, 0.974, 9.98], [0.878, 9.758, 12.266], [0.299, 6.448, 17.328], [9.311, 4.398, 14.333], [4.343, 5.45, 5.728], [0.007, 6.088, 9.205], [7.014, 10.185, 10.657], [7.106, 3.413, 10.337], [2.111, 6.452, 12.69], [1.066, 3.545, 11.79], [2.918, 5.942, 10.18], [9.502, 2.761, 14.166], [1.712, 0.873, 5.35], [8.966, 6.423, 11.981], [0.509, 1.095, 15.589], [3.841, 3.185, 20.772], [6.711, 8.505, 16.796], [2.888, 4.948, 15.03], [9.042, 8.432, 22.726], [1.526, 8.358, 17.0], [10.339, 3.18, 22.355], [2.427, 8.433, 21.254], [5.091, 3.181, 22.356], [6.562, 10.181, 20.964], [6.649, 1.294, 17.325], [6.717, 8.7, 14.917], [9.091, 6.68, 20.769], [9.171, 10.215, 18.704], [9.041, 1.434, 22.726], [10.338, 6.68, 22.354], [10.34, 10.18, 22.355], [7.676, 1.431, 21.251], [1.368, 4.944, 16.52], [2.983, 8.403, 19.003], [3.914, 3.248, 18.729], [0.292, 3.575, 17.481], [9.091, 10.18, 20.769], [3.793, 8.434, 22.73], [6.823, 5.074, 16.891], [2.863, 2.559, 13.963], [3.792, 4.938, 22.731], [2.426, 4.934, 21.255], [3.927, 6.507, 18.627], [7.094, 3.292, 17.711], [0.983, 4.931, 22.777], [3.792, 1.434, 22.729], [9.042, 4.933, 22.727], [1.314, 6.683, 20.966], [10.454, 8.732, 18.25], [9.092, 3.181, 20.768], [6.235, 8.43, 22.775], [7.825, 1.341, 19.153], [6.564, 3.18, 20.966], [10.34, 1.295, 18.655], [5.09, 10.18, 22.356], [4.106, 3.212, 15.248], [7.927, 6.856, 17.069], [6.234, 1.431, 22.777], [5.663, 1.836, 15.645], [1.313, 3.181, 20.967], [1.313, 10.183, 20.966], [7.677, 4.931, 21.251], [8.67, 1.951, 16.576], [2.426, 1.432, 21.255], [9.234, 6.856, 18.58], [7.96, 8.415, 19.17], [7.676, 8.432, 21.252], [3.766, 10.369, 18.602], [2.947, 3.097, 16.919], [5.064, 1.623, 18.58], [3.841, 10.182, 20.771], [5.09, 6.68, 22.355], [6.562, 6.681, 20.964], [3.842, 6.684, 20.771], [8.477, 4.998, 18.949], [5.432, 4.794, 15.501], [0.984, 8.431, 22.779], [7.927, 10.118, 17.119], [2.606, 1.535, 19.143], [9.088, 2.996, 18.438], [2.636, 4.963, 19.095], [8.615, 0.396, 14.391], [0.984, 1.43, 22.779], [2.766, 6.664, 16.938], [6.234, 4.93, 22.777], [5.298, 7.013, 17.116], [5.379, 9.892, 17.515], [8.168, 8.989, 13.678], [1.325, 1.624, 17.399], [8.235, 4.728, 15.468], [6.539, 0.906, 14.063], [2.229, 0.374, 14.129], [1.361, 8.543, 15.086], [0.6, 4.601, 9.299], [2.4, 10.238, 17.148], [4.801, 0.408, 13.387], [4.185, 6.308, 15.53], [9.183, 1.328, 12.268], [9.373, 7.587, 13.036], [9.03, 5.009, 12.828], [0.816, 7.931, 13.286], [5.154, 4.852, 18.469], [1.855, 4.386, 13.338]]}, "structure_after_r2SCAN": {"cell_angstrom": [10.5, 10.5, 28.0], "elements": "O Si O Si O O O O O O Si O Si O O O O Si O Si O O O Si O O Si O O O O Si Si Si O O Si O Si O O O O O O O Si Si Si O Si O Si Si O Si O O O O Si O Si Si O O O O O O Si O O Hf O O Hf Hf Hf Hf O Hf O O Hf O Hf Hf Hf Hf O Hf O O O Hf O O Hf Hf O O O O O O O O O O O Hf Hf O O O O O Hf O Hf Hf O Hf Hf O O O Hf O O O O O O O Hf O O O O O O O Mg Mg O Mg Ca O O O O Mg Ca O O Mg O Mg", "tags": "0111001110100100101001000110011000001110001100011101000001111011111110112112122221121222211112211221122221221212112122212112111222211211111212111111111111111111", "positions_angstrom": [[3.092, 1.121, 7.587], [2.079, 9.877, 11.023], [5.442, 5.797, 9.711], [6.342, 3.153, 11.698], [2.183, 6.984, 5.796], [3.866, 6.94, 7.837], [1.714, 2.289, 9.47], [10.164, 6.639, 10.684], [2.987, 0.643, 11.49], [9.058, 6.115, 8.505], [4.566, 0.889, 11.748], [5.565, 9.463, 7.429], [1.804, 0.98, 8.553], [2.97, 8.527, 11.043], [3.583, 2.873, 5.773], [0.832, 9.074, 6.435], [9.741, 2.669, 10.254], [8.568, 6.41, 6.995], [4.912, 2.44, 11.393], [7.041, 9.083, 7.991], [3.903, 4.361, 8.07], [1.724, 10.15, 9.471], [1.005, 6.893, 8.108], [4.42, 4.039, 6.556], [9.868, 6.897, 6.106], [7.732, 10.033, 12.052], [9.857, 1.647, 15.043], [9.535, 0.22, 5.427], [8.294, 2.97, 8.056], [0.66, 5.006, 14.568], [7.178, 2.234, 12.698], [8.001, 0.454, 5.959], [0.483, 0.132, 6.161], [3.167, 1.306, 5.982], [6.786, 10.088, 5.221], [8.024, 4.979, 6.372], [3.21, 6.995, 11.475], [7.489, 6.617, 11.391], [5.975, 6.006, 11.249], [7.524, 7.674, 7.237], [7.779, 2.079, 5.781], [0.487, 0.898, 7.608], [7.188, 8.99, 9.582], [5.932, 4.656, 12.179], [7.997, 10.326, 7.488], [5.934, 3.531, 6.763], [3.774, 6.914, 6.192], [8.265, 2.534, 9.582], [0.773, 3.359, 10.237], [5.473, 10.531, 10.696], [7.532, 3.424, 6.704], [4.792, 6.914, 11.956], [3.947, 5.738, 8.943], [5.308, 9.598, 5.832], [4.627, 8.132, 5.481], [0.841, 7.464, 6.584], [4.285, 0.281, 5.415], [7.892, 1.003, 9.977], [0.917, 9.795, 12.132], [0.748, 6.715, 17.082], [9.644, 4.507, 14.156], [4.343, 5.45, 5.728], [0.021, 6.104, 9.173], [7.053, 10.236, 10.622], [7.193, 3.465, 10.336], [2.186, 6.571, 12.619], [1.19, 3.629, 11.716], [2.949, 6.003, 10.182], [9.794, 2.884, 13.929], [1.712, 0.873, 5.35], [9.057, 6.5, 11.904], [0.876, 1.348, 15.438], [4.249, 3.495, 20.436], [7.107, 8.799, 16.597], [3.271, 5.163, 14.735], [9.45, 8.741, 22.39], [1.921, 8.614, 16.748], [10.746, 3.49, 22.019], [2.835, 8.743, 20.918], [5.498, 3.491, 22.02], [6.97, 10.491, 20.628], [7.03, 1.569, 17.018], [6.934, 9.21, 14.729], [9.499, 6.99, 20.433], [9.584, 10.53, 18.381], [9.449, 1.743, 22.39], [10.746, 6.99, 22.018], [10.748, 10.49, 22.019], [8.083, 1.74, 20.915], [1.802, 5.192, 16.262], [3.347, 8.694, 18.692], [4.366, 3.553, 18.41], [0.684, 3.868, 17.228], [9.498, 10.489, 20.433], [4.2, 8.743, 22.394], [7.205, 5.37, 16.663], [3.155, 2.731, 13.78], [4.2, 5.247, 22.395], [2.834, 5.244, 20.919], [4.327, 6.806, 18.304], [7.416, 3.552, 17.429], [1.391, 5.241, 22.441], [4.2, 1.744, 22.393], [9.45, 5.242, 22.391], [1.721, 6.992, 20.63], [10.841, 9.013, 17.968], [9.5, 3.491, 20.432], [6.643, 8.74, 22.439], [8.218, 1.627, 18.842], [6.972, 3.49, 20.63], [10.732, 1.609, 18.388], [5.498, 10.49, 22.02], [4.49, 3.413, 14.935], [8.381, 7.176, 16.685], [6.642, 1.74, 22.441], [5.937, 1.949, 15.382], [1.721, 3.491, 20.631], [1.721, 10.493, 20.63], [8.084, 5.24, 20.915], [9.028, 2.206, 16.32], [2.833, 1.742, 20.919], [9.63, 7.159, 18.234], [8.321, 8.706, 18.82], [8.083, 8.741, 20.916], [4.142, 10.671, 18.288], [3.357, 3.387, 16.637], [5.443, 1.9, 18.273], [4.249, 10.492, 20.435], [5.497, 6.99, 22.019], [6.97, 6.99, 20.628], [4.25, 6.994, 20.435], [8.796, 5.316, 18.602], [5.81, 5.01, 15.297], [1.392, 8.741, 22.443], [8.341, 10.401, 16.811], [2.997, 1.842, 18.821], [9.453, 3.293, 18.118], [3.036, 5.267, 18.739], [9.105, 0.465, 14.213], [1.392, 1.74, 22.443], [3.203, 6.962, 16.592], [6.642, 5.24, 22.441], [5.737, 7.258, 16.823], [5.813, 10.125, 17.378], [8.497, 9.158, 13.585], [1.723, 1.963, 17.157], [8.625, 4.89, 15.321], [6.61, 0.652, 13.876], [2.5, 0.498, 14.056], [1.624, 8.772, 14.863], [0.635, 4.627, 9.242], [2.848, 10.495, 16.78], [4.791, 0.395, 13.251], [4.584, 6.532, 15.178], [9.315, 1.359, 12.142], [9.49, 7.646, 12.968], [9.211, 5.08, 12.688], [0.941, 8.032, 13.175], [5.576, 5.172, 18.257], [2.116, 4.48, 13.16]]}, "run_times": ["melt and quench of 2 cells with the learned potential PET-MAD, 64 runs (160 atoms): 2,763 to 6,867 s each on 4 vCPUs (AMD EPYC).", "r²SCAN relaxation, 128 runs (160 atoms): 96 to 1,149 s each on 16 vCPUs (AMD EPYC, Intel Xeon).", "HSE06 single point, 4 runs (160 atoms): 396 to 776 s each on 16 vCPUs (AMD EPYC, Intel Xeon)."]}